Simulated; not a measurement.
{"formula": "Y5Rh2Ir", "space_group": "Pbam", "property": "electric field gradients and quadrupole couplings", "method": {"name": "r²SCAN", "program": "dft", "known_error": "These runs use's own PAW data, which differ from the ground state's."}, "notes": ["The gradients are for atoms at rest. Vzz is the tensor's principal value of largest size. A coupling is the size of eQVzz/h, for the isotope's tabulated quadrupole moment Q (Stone, IAEA, INDC(NDS)-0833, 2021). A site's number counts its element's sites in the structure's order.", "Spin–orbit coupling is left out, which can move the gradients at and beside Ir. In our tests it moved some heavy elements' by next to nothing, and Bi's in Bi₂Se₃ by over half."], "caution": "Some of these results are doubtful; see the notes after them.", "structure": {"cell": {"a": 7.561, "b": 12.198, "c": 4.199}, "sites": [["Y", "2a", 0, 0, 0], ["Y", "4g", 0.1679, 0.2971, 0], ["Y", "4h", 0.1712, 0.596, 0.5], ["Rh", "4h", 0.0258, 0.8277, 0.5], ["Ir", "2c", 0, 0.5, 0]], "relaxed_in": "r²SCAN", "starting_structure": "a calculated one from the Alexandria database"}, "values": {"sites": {"Y1": {"Vzz_1e21_V_per_m2": 6.61, "asymmetry": 0.35}, "Y2": {"Vzz_1e21_V_per_m2": -1.61, "asymmetry": 0.39}, "Y3": {"Vzz_1e21_V_per_m2": 3.38, "asymmetry": 0.67}, "Rh": {"Vzz_1e21_V_per_m2": -2.73, "asymmetry": 0.66}, "Ir": {"Vzz_1e21_V_per_m2": -25.8, "asymmetry": 0.98, "isotope": "191Ir", "quadrupole_coupling_size_MHz": 508, "highest_NQR_line_MHz": 292}}}, "ground_state": {"method": "r²SCAN", "program": "dft", "energy_above_hull_meV_per_atom": 51, "magnetic_order": "none"}, "notes_on_the_results": {"notes": ["By Löwdin's projections in the DFT code, Ir's d orbitals hold 8.19 electrons, and dxy + dx²−y² − (dxz + dyz)/2 − dz² is +0.01, with z along the axis of Vzz. These counts move charge from anions to cations, so they compare only between sites with like neighbours, and to about 0.03 electron. A positive imbalance makes Vzz more positive, but uneven p orbitals, which aren't counted, often outweigh it.", "The gradient at Ir is less sure than the known error says.", "At Y1, Y2, Y3 and Rh, a coarser mesh of k-points may change the gradient by up to a quarter, or by 0.04 × 10²¹ V/m² where it is small.", "Where the asymmetry is near 1, Vzz's sign and axis say little."]}, "run_times": {"this_property": ["r²SCAN single point with electric field gradients (16 atoms, 504 k-points): 3.2 min on 4 vCPUs (Intel Xeon).", "r²SCAN single point with electric field gradients on a coarser k-mesh as a check (16 atoms, 240 k-points): 2.1 min on 4 vCPUs (Intel Xeon).", "r²SCAN single point (16 atoms, 240 k-points): 18 s on 16 vCPUs (AMD EPYC).", "Together these used 26 vCPU-minutes."]}}